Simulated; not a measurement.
{"formula": "BaH2", "space_group": "P6_3/mmc", "property": "effective masses", "method": {"name": "r²SCAN without spin–orbit coupling or phonons, as the bare bands' conductivity masses, averaged over each edge's carriers at 300 K", "program": "The DFT code and BoltzTraP2 26.3.1", "known_error": "In our tests against HSE06 with spin–orbit coupling, r²SCAN's mean masses were 8% off for the electrons of 12 semiconductors and 13% off for the holes of nine, which were mostly too light."}, "notes": ["A carrier's mass is the harmonic mean over directions.", "The distance to the next band is the least at one k-point, among the states within 0.1 eV of the edge.", "The remaining notes are on the crystal's structure and ground state.", "The gap in r²SCAN is typically 20 to 30% too narrow, by our tests."], "values": {"electron_mass_mₑ": 0.44, "electron_masses_by_direction_mₑ": {"in the ab plane": 0.55, "along c": 0.32}, "electron_density_of_states_mass_mₑ": 1.1, "effective_density_of_conduction_states_at_300_K_per_cm3": 3.1e+19, "conduction_bottom_at": "H", "distance_to_the_next_conduction_band_eV": 0.0, "hole_mass_mₑ": 0.42, "hole_masses_by_direction_mₑ": {"in the ab plane": 0.29, "along c": 3.9}, "hole_density_of_states_mass_mₑ": 0.79, "effective_density_of_valence_states_at_300_K_per_cm3": 1.8e+19, "valence_top_at": "Γ", "distance_to_the_next_valence_band_eV": 0.27}, "structure": {"cell": {"a": 4.439, "c": 5.995}, "sites": [["Ba", "2c", "1/3", "2/3", 0.25], ["H", "2a", 0, 0, 0], ["H", "2d", "1/3", "2/3", 0.75]], "relaxed_in": "r²SCAN", "starting_structure": "a calculated one from the Materials Cloud three-dimensional crystals database, as copied in the data set Massive Atomic Diversity"}, "ground_state": {"method": "r²SCAN", "program": "dft", "energy_above_hull_meV_per_atom": 20, "magnetic_order": "none"}, "notes_on_the_results": {"notes": ["Two bands meet at the conduction bottom, to within 5 meV.", "The remaining notes are on the crystal's structure and ground state.", "The crystal lies 20 meV per atom above another structure of this formula, a measured one (COD 8103886) in space group Pnma."]}, "run_times": {"this_property": ["r²SCAN single point with band energies, 7 runs (6 atoms, 100 k-points): from 4 s (bands at 1 k-point) to 12 s (bands at 172 k-points) on 4 vCPUs (AMD EPYC), summing to 58 s.", "BoltzTraP2, band interpolation and Boltzmann transport (6 atoms, 4 bands, 431 irreducible k-points): 37 s on 4 vCPUs (AMD EPYC).", "Together these used 6.3 vCPU-minutes."]}}